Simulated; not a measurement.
{"formula": "Fr2SeO3", "space_group": "P-3m1", "property": "refractive index and optical absorption", "method": {"name": "r²SCAN+rVV10 by independent particles, moved to HSE06's gap, without excitons, local fields, phonons or spin–orbit coupling", "program": "dft", "known_error": "In our tests on 54 crystals with direct gaps over 1.2 eV, it missed the refractive index measured below the gap by 3% on average, while Abbe numbers were about a quarter too high, and absorption near the edge was often only half the measured."}, "notes": ["Coordinates of k are in the reciprocal axes of the conventional cell.", "The remaining notes are on the crystal's structure and ground state.", "Nearly all the compounds of Fr from which the hull is built are copies of like elements' compounds, so a missing competing phase is likelier than usual.", "The gap in r²SCAN+rVV10 is typically 20 to 30% too narrow, by our tests."], "values": {"refractive_index_at_long_wavelengths": 1.74, "electronic_permittivity": 3.03, "refractive_index_at_589_nm": 1.77, "refractive_index_at_589_nm_by_polarisation": {"across c": 1.79, "along c": 1.72}, "birefringence_at_long_wavelengths": 0.064, "birefringence_at_589_nm": 0.068, "abbe_number": 41, "onset_of_direct_absorption_at_1_per_μm_eV": 5.44, "onset_above_band_gap_eV": 0.1, "onset_of_direct_absorption_at_10_per_μm_eV": 5.54, "direct_absorption_at_589_nm_per_μm": 0, "efficiency_of_an_ideal_solar_cell_0.5_μm_thick_by_direct_absorption_percent": 0.0}, "structure": {"cell": {"a": 6.684, "c": 7.971}, "sites": [["Fr", "1a", 0, 0, 0], ["Fr", "1b", 0, 0, 0.5], ["Fr", "2d", "1/3", "2/3", 0.1569], ["O", "6i", 0.2008, 0.7992, 0.7701], ["Se", "2d", "1/3", "2/3", 0.6793]], "relaxed_in": "r²SCAN+rVV10", "starting_structure": "a guess, made by putting other elements into another crystal's structure, with its cell estimated from like compounds, by learned potentials and a fit to DFT's volumes"}, "ground_state": {"method": "r²SCAN+rVV10", "program": "dft", "energy_above_hull_meV_per_atom": 0, "magnetic_order": "none"}, "notes_on_the_results": {"notes": ["Every transition is moved up by 0.93 eV, which makes the least direct gap 5.44 eV, as in HSE06. The band gap in HSE06 is 5.34 eV, and without phonons nothing is absorbed between the two.", "The transition across r²SCAN+rVV10's least direct gap, at a point near k = (0.39, 0, 0.36), is weak: its Kane energy 2|p|²/m is 0.39 eV, as a mean over polarisations (0.55 across c and 0.07 along c). The first transition at that point whose mean Kane energy is 1 eV or more lies 0.62 eV higher.", "The polarisations' onsets lie close together: their spread, from where one reaches 1 per μm to where all do, is 0.01 eV.", "Up to 12 eV, the mean ε₂, smoothed by 0.1 eV, has peaks of 1.9 at 6.2 eV, 2.2 at 7.7 eV, 3.1 at 9.7 eV and 3.1 at 11.5 eV.", "The onsets share the error of HSE06's gap. In our tests on crystals other than halides to which it gave 4 to 6 eV, HSE06 missed 14 measured band gaps by 0.4 eV on average, nearly always too narrow, and 28 edges of absorption by as much, either way."]}, "run_times": {"this_property": ["HSE06 single point with band energies (12 atoms, 18 k-points, bands at 5 k-points): 15 s on 16 vCPUs (AMD EPYC).", "r²SCAN+rVV10 single point with independent-particle optics, 2 runs (12 atoms, 72 k-points): 51 s (1 k-point for the optics, 32 empty bands) and 9.6 min (57 empty bands, k·p interpolation between the k-points) on 4 vCPUs (Intel Xeon).", "Together these used 46 vCPU-minutes."]}}